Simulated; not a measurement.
{"material": "Pb(111) on BP(110) (zinc blende structure)", "family": "metal films on covalent crystals", "design": {"metal": "Pb(111)", "substrate": "BP(110)"}, "interface": "Pb(111) on BP(110) (zinc blende structure)", "metal_structure": "fcc", "model": "A clean film on a clean face, at 0 K. It is strained to a common cell with at least six of its atoms to a layer, and never to a smaller one or a multiple of that, even where the two lattices match, so it usually meets the face at many different sites. The work of adhesion is the work to part them, or twice the metal's surface energy if that is less. The contact angle follows from it by the Young–Dupré equation.", "method": "r²SCAN+rVV10 with PAW at 450 eV, in the DFT code. The learned potential PET-MAD searched for the face's reconstruction and the film's placing, and DFT relaxed the lowest that it found, with the ceramic's lower half held and the film's outer layers rigid. There is no dipole correction. Each material's crystal and surface energy, and an insulator's band edges, were calculated once beforehand, and aren't among this design's timed runs.", "check_against_measurements": {"summary": "This method failed its check. The work of adhesion was compared with published wetting, mostly read at second hand. Nearly all is of liquid drops, whose works were divided by 0.78, the median ratio of the liquids' measured tensions to the calculated surface energies. On 27 pairs, changes were 0.65 J/m² off, where 0.45 was allowed and predicting none gives 0.61, and the values were 0.7 J/m² too high on average, perhaps because the measured faces were oxidised. Changes of metal on one crystal were 0.44 off, against 0.70, and changes of crystal 0.92, against 0.36. The angle was not scored, and the height and the barrier are unchecked. Only six of the listed crystals were compared, and no film of Sb, Bi or a compound.", "properties": {}}, "caution": "Some of these results are doubtful; see the notes after them.", "work_of_adhesion_J_per_m2": 0.88, "work_to_part_J_per_m2": 0.88, "work_to_part_before_sides_relax_J_per_m2": 1.9, "work_to_part_by_PET_MAD_J_per_m2": 0.73, "given_back_as_sides_relax_J_per_m2": {"film": 0.42, "ceramic": 0.6}, "contact_angle_degrees": 27, "metal_surface_energy_J_per_m2": 0.47, "ceramic_surface_energy_mean_of_both_faces_J_per_m2": 2.31, "first_layer_above_highest_ceramic_atom_angstrom": 2.29, "first_layer_to_nearest_ceramic_atom": {"Pb–B": {"least_angstrom": 2.48, "mean_angstrom": 2.85, "film_atoms": 11, "film_atoms_near_the_least": 7, "near_means_within_angstrom": 0.35}, "Pb–P": {"least_angstrom": 2.77, "mean_angstrom": 2.94, "film_atoms": 11, "film_atoms_near_the_least": 8, "near_means_within_angstrom": 0.35}}, "in_the_top_angstrom_of_a_cell_of_the_bare_face": "1 P and 1 B", "area_angstrom2": 116.1, "film_principal_strains": [0.029, -0.035], "angle_as_laid_between_film_shortest_in_plane_bond_and_face_shortest_repeat_degrees": 13.3, "k_mesh": [3, 2, 1], "electron_barrier_with_HSE06_edges_eV": 1.3, "ceramic_HSE06_gap_on_its_mesh_eV": 1.99, "barrier_range_over_the_middle_atoms_eV": 0.22, "barrier_definition": "The bulk's HSE06 conduction edge, lined up on the electrostatic potential at the slab's middle atoms, less the slab's r²SCAN+rVV10 Fermi level. The range is the span of those atoms' line-ups. That span is between single sites of a thin, relaxed slab, and isn't the mean's error. In 173 test designs the innermost atoms alone moved the mean by at most about 0.25 eV.", "bulk_HSE06_and_r2SCAN_edges_seconds_on_16_CPUs": 7, "structure_relaxed_by_PET_MAD": {"cell_angstrom": [[0.0, 9.06, 0.0], [-12.813, 0.0, 0.0], [0.0, 0.0, 30.579]], "elements": ["B", "B", "B", "B", "B", "B", "B", "B", "P", "P", "P", "P", "P", "P", "P", "P", "B", "B", "B", "B", "B", "B", "B", "B", "P", "P", "P", "P", "P", "P", "P", "P", "B", "B", "B", "B", "B", "B", "B", "B", "P", "P", "P", "P", "P", "P", "P", "P", "B", "B", "B", "B", "B", "B", "B", "B", "P", "P", "P", "P", "P", "P", "P", "P", "B", "B", "B", "B", "B", "B", "B", "B", "P", "P", "P", "P", "P", "P", "P", "P", "B", "B", "B", "B", "B", "B", "B", "B", "P", "P", "P", "P", "P", "P", "P", "P", "Pb", "Pb", "Pb", "Pb", "Pb", "Pb", "Pb", "Pb", "Pb", "Pb", "Pb", "Pb", "Pb", "Pb", "Pb", "Pb", "Pb", "Pb", "Pb", "Pb", "Pb", "Pb", "Pb", "Pb", "Pb", "Pb", "Pb", "Pb", "Pb", "Pb", "Pb", "Pb", "Pb", "Pb", "Pb", "Pb", "Pb", "Pb", "Pb", "Pb", "Pb", "Pb", "Pb", "Pb"], "positions_angstrom": [[-8.008, 2.015, 5.973], [-8.008, 6.545, 5.973], [-4.804, 2.015, 5.973], [-4.804, 6.545, 5.973], [-1.601, 2.015, 5.973], [-1.601, 6.545, 5.973], [-11.211, 2.015, 5.973], [-11.211, 6.545, 5.973], [-9.609, 1.071, 5.5], [-9.609, 5.601, 5.5], [-6.406, 1.071, 5.5], [-6.406, 5.601, 5.5], [-3.203, 1.071, 5.5], [-3.203, 5.601, 5.5], [-12.812, 1.071, 5.5], [-12.812, 5.601, 5.5], [-9.61, 9.059, 7.23], [-9.61, 4.529, 7.23], [-6.406, 9.059, 7.23], [-6.406, 4.529, 7.23], [-3.203, 9.059, 7.23], [-3.203, 4.529, 7.23], [0.0, 9.059, 7.23], [0.0, 4.529, 7.23], [-8.008, 3.426, 7.231], [-8.008, 7.956, 7.231], [-4.805, 3.426, 7.231], [-4.805, 7.956, 7.231], [-1.601, 3.426, 7.231], [-1.601, 7.956, 7.231], [-11.211, 3.426, 7.231], [-11.211, 7.956, 7.231], [-8.008, 2.265, 8.842], [-8.008, 6.795, 8.842], [-4.805, 2.265, 8.842], [-4.805, 6.795, 8.842], [-1.602, 2.265, 8.842], [-1.602, 6.795, 8.842], [-11.211, 2.265, 8.842], [-11.211, 6.795, 8.842], [-9.61, 1.132, 8.842], [-9.61, 5.662, 8.842], [-6.406, 1.132, 8.842], [-6.406, 5.662, 8.842], [-3.203, 1.132, 8.842], [-3.203, 5.662, 8.842], [0.0, 1.132, 8.842], [0.0, 5.662, 8.842], [-9.618, -0.0, 10.44], [-9.606, 4.542, 10.444], [-6.412, -0.007, 10.44], [-6.402, 4.544, 10.463], [-3.208, -0.015, 10.438], [-3.204, 4.53, 10.457], [-0.004, -0.006, 10.45], [0.006, 4.532, 10.443], [-8.005, 3.411, 10.438], [-8.011, 7.925, 10.46], [-4.802, 3.399, 10.442], [-4.812, 7.912, 10.47], [-1.596, 3.398, 10.443], [-1.61, 7.914, 10.447], [-11.21, 3.401, 10.456], [-11.218, 7.926, 10.448], [-8.026, 2.264, 12.015], [-8.002, 6.805, 12.092], [-4.805, 2.23, 12.01], [-4.804, 6.78, 12.109], [-1.596, 2.24, 12.02], [-1.609, 6.759, 12.034], [-11.22, 2.265, 12.071], [-11.209, 6.79, 12.047], [-9.616, 1.152, 12.034], [-9.609, 5.688, 12.053], [-6.414, 1.145, 12.035], [-6.418, 5.669, 12.117], [-3.187, 1.119, 12.043], [-3.217, 5.648, 12.111], [0.008, 1.135, 12.081], [-0.008, 5.658, 12.063], [-9.556, 9.073, 13.565], [-9.661, 4.52, 13.564], [-6.362, 9.061, 13.568], [-6.452, 4.414, 13.593], [-3.138, 9.007, 13.577], [-3.242, 4.375, 13.58], [-12.787, 8.929, 13.538], [-12.87, 4.497, 13.61], [-8.092, 3.395, 13.628], [-7.967, 7.993, 13.707], [-4.861, 3.328, 13.633], [-4.77, 7.976, 13.714], [-1.624, 3.344, 13.64], [-1.563, 7.865, 13.653], [-11.249, 3.439, 13.68], [-11.129, 7.951, 13.68], [-12.275, 9.01, 16.343], [-10.132, 15.026, 15.578], [-9.067, 10.65, 15.527], [-15.029, 10.44, 15.523], [-13.502, 6.029, 15.626], [-11.718, 12.217, 16.529], [-18.461, 10.548, 15.63], [-17.405, 7.462, 16.468], [-16.16, 13.634, 16.227], [-20.652, 7.887, 16.683], [-19.467, 14.023, 16.047], [-11.26, 10.487, 19.405], [-10.093, 7.151, 19.263], [-8.969, 12.953, 18.371], [-14.786, 11.362, 18.774], [-13.719, 8.09, 19.253], [-12.514, 13.89, 19.373], [-18.305, 12.174, 18.656], [-17.108, 9.008, 19.407], [-15.947, 14.654, 19.406], [-20.663, 9.916, 19.412], [-19.433, 6.36, 19.462], [-11.008, 12.587, 22.219], [-9.843, 9.292, 22.219], [-8.678, 5.998, 22.219], [-14.502, 13.41, 22.219], [-13.337, 10.116, 22.219], [-12.172, 6.821, 22.219], [-17.996, 14.234, 22.219], [-16.832, 10.94, 22.219], [-15.667, 7.645, 22.219], [-20.326, 11.763, 22.219], [-19.161, 8.469, 22.219], [-11.784, 8.743, 25.079], [-10.619, 14.509, 25.079], [-9.455, 11.214, 25.079], [-15.279, 9.567, 25.079], [-14.114, 6.272, 25.079], [-12.949, 12.038, 25.079], [-18.773, 10.391, 25.079], [-17.608, 7.096, 25.079], [-16.443, 12.862, 25.079], [-21.103, 7.92, 25.079], [-19.938, 13.685, 25.079]]}, "structure_relaxed_by_DFT": {"cell_angstrom": [[0.0, 9.06, 0.0], [-12.813, 0.0, 0.0], [0.0, 0.0, 30.579]], "elements": ["B", "B", "B", "B", "B", "B", "B", "B", "P", "P", "P", "P", "P", "P", "P", "P", "B", "B", "B", "B", "B", "B", "B", "B", "P", "P", "P", "P", "P", "P", "P", "P", "B", "B", "B", "B", "B", "B", "B", "B", "P", "P", "P", "P", "P", "P", "P", "P", "B", "B", "B", "B", "B", "B", "B", "B", "P", "P", "P", "P", "P", "P", "P", "P", "B", "B", "B", "B", "B", "B", "B", "B", "P", "P", "P", "P", "P", "P", "P", "P", "B", "B", "B", "B", "B", "B", "B", "B", "P", "P", "P", "P", "P", "P", "P", "P", "Pb", "Pb", "Pb", "Pb", "Pb", "Pb", "Pb", "Pb", "Pb", "Pb", "Pb", "Pb", "Pb", "Pb", "Pb", "Pb", "Pb", "Pb", "Pb", "Pb", "Pb", "Pb", "Pb", "Pb", "Pb", "Pb", "Pb", "Pb", "Pb", "Pb", "Pb", "Pb", "Pb", "Pb", "Pb", "Pb", "Pb", "Pb", "Pb", "Pb", "Pb", "Pb", "Pb", "Pb"], "positions_angstrom": [[-8.008, 2.015, 5.973], [-8.008, 6.545, 5.973], [-4.804, 2.015, 5.973], [-4.804, 6.545, 5.973], [-1.601, 2.015, 5.973], [-1.601, 6.545, 5.973], [-11.211, 2.015, 5.973], [-11.211, 6.545, 5.973], [-9.609, 1.071, 5.5], [-9.609, 5.601, 5.5], [-6.406, 1.071, 5.5], [-6.406, 5.601, 5.5], [-3.203, 1.071, 5.5], [-3.203, 5.601, 5.5], [-12.812, 1.071, 5.5], [-12.812, 5.601, 5.5], [-9.61, 9.059, 7.23], [-9.61, 4.529, 7.23], [-6.406, 9.059, 7.23], [-6.406, 4.529, 7.23], [-3.203, 9.059, 7.23], [-3.203, 4.529, 7.23], [0.0, 9.059, 7.23], [0.0, 4.529, 7.23], [-8.008, 3.426, 7.231], [-8.008, 7.956, 7.231], [-4.805, 3.426, 7.231], [-4.805, 7.956, 7.231], [-1.601, 3.426, 7.231], [-1.601, 7.956, 7.231], [-11.211, 3.426, 7.231], [-11.211, 7.956, 7.231], [-8.008, 2.265, 8.842], [-8.008, 6.795, 8.842], [-4.805, 2.265, 8.842], [-4.805, 6.795, 8.842], [-1.602, 2.265, 8.842], [-1.602, 6.795, 8.842], [-11.211, 2.265, 8.842], [-11.211, 6.795, 8.842], [-9.61, 1.132, 8.842], [-9.61, 5.662, 8.842], [-6.406, 1.132, 8.842], [-6.406, 5.662, 8.842], [-3.203, 1.132, 8.842], [-3.203, 5.662, 8.842], [0.0, 1.132, 8.842], [0.0, 5.662, 8.842], [-9.615, 0.002, 10.442], [-9.609, 4.549, 10.448], [-6.41, -0.003, 10.443], [-6.403, 4.547, 10.465], [-3.208, -0.013, 10.436], [-3.206, 4.53, 10.457], [-0.004, -0.008, 10.447], [0.005, 4.535, 10.44], [-8.007, 3.421, 10.436], [-8.009, 7.933, 10.461], [-4.803, 3.406, 10.442], [-4.81, 7.918, 10.466], [-1.597, 3.406, 10.438], [-1.611, 7.921, 10.44], [-11.21, 3.411, 10.45], [-11.216, 7.934, 10.448], [-8.026, 2.276, 12.002], [-8.001, 6.811, 12.086], [-4.8, 2.238, 12.002], [-4.802, 6.782, 12.096], [-1.6, 2.248, 12.007], [-1.611, 6.755, 12.007], [-11.219, 2.276, 12.055], [-11.216, 6.8, 12.043], [-9.613, 1.164, 12.029], [-9.611, 5.698, 12.061], [-6.412, 1.159, 12.03], [-6.419, 5.669, 12.116], [-3.183, 1.125, 12.032], [-3.22, 5.642, 12.108], [0.008, 1.147, 12.066], [-0.015, 5.664, 12.049], [-9.551, 9.085, 13.563], [-9.658, 4.541, 13.588], [-6.358, 9.069, 13.562], [-6.455, 4.412, 13.605], [-3.126, 9.001, 13.56], [-3.249, 4.377, 13.602], [-12.788, 8.913, 13.494], [-12.882, 4.508, 13.6], [-8.098, 3.4, 13.611], [-7.963, 8.002, 13.696], [-4.865, 3.326, 13.634], [-4.768, 7.985, 13.681], [-1.629, 3.342, 13.63], [-1.564, 7.855, 13.626], [-11.255, 3.465, 13.641], [-11.126, 7.973, 13.679], [-12.342, 8.899, 16.468], [-10.178, 15.015, 15.609], [-9.028, 10.656, 15.512], [-15.065, 10.42, 15.495], [-13.498, 6.006, 15.58], [-11.808, 12.047, 16.338], [-18.548, 10.527, 15.602], [-17.419, 7.49, 16.404], [-16.185, 13.646, 16.221], [-20.645, 7.858, 16.655], [-19.473, 14.077, 16.002], [-11.279, 10.473, 19.363], [-10.086, 7.058, 19.19], [-9.033, 12.73, 18.183], [-14.746, 11.245, 18.661], [-13.722, 8.039, 19.326], [-12.504, 13.764, 19.305], [-18.428, 12.153, 18.489], [-17.109, 8.968, 19.387], [-15.96, 14.579, 19.313], [-20.661, 9.851, 19.381], [-19.488, 6.28, 19.434], [-10.966, 12.577, 22.079], [-9.801, 9.282, 22.079], [-8.637, 5.988, 22.079], [-14.46, 13.4, 22.079], [-13.296, 10.106, 22.079], [-12.131, 6.811, 22.079], [-17.955, 14.224, 22.079], [-16.79, 10.93, 22.079], [-15.625, 7.635, 22.079], [-20.284, 11.753, 22.079], [-19.12, 8.459, 22.079], [-11.743, 8.733, 24.939], [-10.578, 14.499, 24.939], [-9.413, 11.204, 24.939], [-15.237, 9.557, 24.939], [-14.072, 6.262, 24.939], [-12.908, 12.028, 24.939], [-18.732, 10.381, 24.939], [-17.567, 7.086, 24.939], [-16.402, 12.852, 24.939], [-21.061, 7.91, 24.939], [-19.896, 13.675, 24.939]]}, "notes_on_the_results": {"warnings": ["The first layer's atoms have moved sideways against one another by 0.6 Å in rms, so that layer has turned or rearranged under the rest of the film, and the results are for that structure. In PET-MAD this placing takes 0.73 J/m² to part, against a median of 0.72 for all 16."]}, "run_times": ["search of a film's placings with PET-MAD (140 atoms): 116 s on 16 vCPUs (AMD EPYC).", "r²SCAN+rVV10 relaxation of a slab, 5 runs (44 to 140 atoms): 23 to 652 s each on 16 vCPUs (AMD EPYC, Intel Xeon).", "r²SCAN+rVV10 levels of a slab (140 atoms): 95 s on 16 vCPUs (Intel Xeon)."]}